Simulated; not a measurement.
{"formula": "Zn3NF3", "space_group": "Pm-3m", "property": "relaxed structure and formation energy", "method": {"name": "r²SCAN", "program": "dft", "known_error": "On oxides and halides in our tests, it missed measured formation enthalpies by 0.07 eV per atom and volumes by 1% on average. Its competing phases and elements may have used any of our builds. Put on one zero, their energies agreed within 0.13 meV per atom in nine of ten, but about one magnetic run in fifty ended in another state."}, "notes": ["A learned potential took the relaxation's first steps, and DFT finished it. No distortion of lower symmetry was looked for, except any that an order of spins or orbitals brings, so the crystal may be unstable against one.", "The hull is built from a list of measured and predicted phases of these elements, in the same method. Most of those were relaxed by a learned potential and then loosely by DFT, which in a few left the potential's cell as it was.", "The formation energy is relative to hcp Zn, N₂ molecules and F₂ molecules.", "The gap in r²SCAN is typically 20 to 30% too narrow, by our tests."], "structure": {"cell": {"a": 4.242}, "sites": [["Zn", "3c", 0, 0.5, 0.5], ["N", "1b", 0.5, 0.5, 0.5], ["F", "3d", 0.5, 0, 0]], "relaxed_in": "r²SCAN", "before_relaxation": {"source": "a calculated one from the Alexandria database", "space_group": "Pm-3m", "cell": {"a": 4.314}, "sites": [["Zn", "3c", 0, 0.5, 0.5], ["N", "1b", 0.5, 0.5, 0.5], ["F", "3d", 0.5, 0, 0]]}}, "values": {"formation_energy_eV_per_atom": -1.655, "energy_above_hull_meV_per_atom": 50, "cohesive_energy_eV_per_atom": 3.35, "band_gap_eV": 1.81, "gap_is_direct": false, "least_direct_gap_eV": 3.53, "density_g_per_cm3": 5.81, "volume_Å3_per_atom": 10.9, "magnetic_order": "none", "dimensions_of_bonding": 3, "is_polar": false, "nearest_neighbours_Å": {"Zn–F": 2.12, "Zn–N": 2.12}, "neighbours": {"Zn": "2 N at 2.12 Å and 4 F at 2.12 Å [ZnN₂F₄ octahedron]", "N": "6 Zn at 2.12 Å", "F": "4 Zn at 2.12 Å"}, "shortest_distances_of_other_pairs_Å": {"Zn–Zn": 3.0}, "lowest_mixture_of_other_formulas": [{"formula": "Zn2NF", "space_group": "Pbam", "share_of_atoms": 0.571, "formation_energy_eV_per_atom": -1.015, "structure_is_from": "our own calculations"}, {"formula": "ZnF2", "space_group": "P4_2/mnm", "share_of_atoms": 0.429, "formation_energy_eV_per_atom": -2.591, "structure_is_from": "the Materials Project"}], "energy_above_that_mixture_meV_per_atom": 35}, "notes_on_the_results": {"notes": ["Through its 2 N and 4 F, Zn shares edges with 8 Zn, and corners with 6 Zn (Zn–N/F–Zn 180°).", "The crystal lies 50 meV per atom above another structure of this formula, one from our own calculations in space group P-3m1. That structure has a formation energy of −1.705 eV per atom and 12.3 Å³ per atom, and is listed with 14 atoms in its primitive cell. On its own mesh of k-points, that structure's gap is 2.8 eV in r²SCAN.", "The relaxed crystal is itself among the listed phases, one built by analogy with a form of Mg₃NF₃.", "No moments survive from a start with parallel spins.", "The band gap is indirect, from R to Γ. The least direct gap lies at Γ."]}, "run_times": {"relaxation_and_ground_state": ["The learned potential PET-MAD, first guess at the structure, which DFT may not use (7 atoms): 13 s on 4 vCPUs (AMD EPYC).", "r²SCAN single point, 2 runs (7 atoms): 5 s (500 k-points) and 6 s (108 k-points, spin-polarised) on 4 vCPUs (AMD EPYC).", "r²SCAN relaxation (7 atoms, 108 k-points, 5 steps): 6 s on 4 vCPUs (AMD EPYC).", "r²SCAN single point with band energies, 2 runs (7 atoms, 108 k-points): 5 s (bands at 4 k-points) and 6 s (bands at 49 k-points) on 4 vCPUs (AMD EPYC).", "Together these used 2.7 vCPU-minutes."]}}